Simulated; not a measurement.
{"formula": "Hg2CdZnS4", "space_group": "I-42m", "property": "point defect", "of": {"defect": "Zn vacancy"}, "method": {"name": "r²SCAN supercell at one k-point, searched from several starting structures in PBEsol, corrected for its size, and set against HSE06's band edges", "program": "VASP 6.6.1, with our DFT code for the band edges and the permittivity, and pydefect 0.10.1 for the correction"}, "notes": ["Charges from +4 to −2 were calculated, in a supercell of 48 atoms whose images lie 10.8 Å apart. There, at one mean-value k-point, away from Γ, VASP relaxed 32 defect structures with PBEsol, and then, with r²SCAN, the best at each charge that the defect held. A relaxation stops, often at its first step in the second functional, once it is predicted to gain under 4 meV more in the first or 8 meV in the second, and that gain is counted. One that runs out of steps may have up to 50 meV left. The size correction (after Kumagai and Oba) uses a static permittivity of 12.9 to 16.5 by axis."], "caution": "Some of these results are doubtful; see the notes after them.", "structure": {"cell": {"a": 5.783, "c": 11.514}, "sites": [["Hg", "4d", 0, 0.5, 0.25], ["Cd", "2a", 0, 0, 0], ["Zn", "2b", 0, 0, 0.5], ["S", "8i", 0.2349, 0.2349, 0.3835]], "relaxed_in": "r²SCAN", "starting_structure": "a calculated one from the Alexandria database"}, "values": {"host_band_gap_eV": 1.37, "stable_charges": [4, 2, 0, -2], "transition_levels": [{"charges": "+4/+2", "above_valence_band_eV": 0.29, "below_conduction_band_eV": 1.08}, {"charges": "+2/0", "above_valence_band_eV": 0.55, "below_conduction_band_eV": 0.82}, {"charges": "0/-2", "above_valence_band_eV": 0.79, "below_conduction_band_eV": 0.57}], "formation_energy_with_fermi_level_at_valence_band_top_eV": {"+4": 0.02, "+3": 0.46, "+2": 0.59, "+1": 1.37, "0": 1.7, "-1": 2.98, "-2": 3.28}, "formation_energy_with_fermi_level_in_mid_gap_eV": 1.7, "growth_for_these_energies": {"favours_the_defect": "most", "chemical_potentials_from_elements_at_0_K_eV": {"Zn": -1.96}, "in_equilibrium_with": ["the phases into which the crystal would decompose, in its place", "elemental S", "solid ZnS from the Materials Project"]}, "opposite_growth": {"chemical_potentials_from_elements_at_0_K_eV": {"Zn": -1.48}, "in_equilibrium_with": ["the phases into which the crystal would decompose, in its place", "elemental Hg", "solid HgS from the Materials Project", "solid ZnS from the Materials Project"], "adds_to_formation_energy_eV": 0.48}, "capture_of_a_carrier": {"charge_before": 1, "captures": "hole", "zero_phonon_line_eV": 0.78, "relaxation_energy_eV": 1.05, "mean_phonon_energy_meV": null, "huang_rhys_factor": null, "classical_barrier_to_nonradiative_capture_eV": null, "emission_peak_if_radiative_eV": null, "emission_width_at_300_K_eV": null}}, "ground_state": {"method": "r²SCAN", "program": "our DFT code", "energy_above_hull_meV_per_atom": 24, "magnetic_order": "none"}, "repeats": [{"of": "the study of a defect", "report": ["Where the record gives no value, any figure that this repeat has for it isn't a value either.", "With r²SCAN, our DFT code recomputed the charge states that are stable or nearly so, on VASP's structures, with its own PAW files and elemental energies. The conditions of growth, the permittivity and HSE06's shift of the band edges weren't recomputed. Our DFT code's orbitals weren't examined, so VASP's runs decide which states count, and which of them move with a band edge. VASP's values are in brackets. Counting from the valence-band top, it has (+4/+2) at 0.32 eV (0.29 eV); (+2/0) at 0.56 eV (0.55 eV); (0/−2) at 0.78 eV (0.79 eV). The defect's formation energy in mid-gap is 1.77 eV (1.70 eV), and its emission peaks at 0.00 eV (0.00 eV). The light is that of the transition that was picked from VASP's levels, and its relaxation is 1.05 eV (1.05 eV).", "The repeat doesn't remove any doubt that the notes give."], "run_times": {"this_calculation": ["Our DFT code, r²SCAN single point, 9 runs (1 k-point): from 13 s (48 atoms) to 35 s (47 atoms, spin-polarised, charged cell) on 4 vCPUs (AMD EPYC), summing to 3.6 min.", "pydefect, finite-size charge corrections, 7 runs: 2 s each on 4 vCPUs (Intel Xeon), summing to 14 s.", "Our DFT code, r²SCAN single point with band energies (8 atoms, 5×5×5 k-mesh, bands at 26 k-points): 11 s on 4 vCPUs (AMD EPYC).", "Together these used 16 vCPU-minutes."]}}], "notes_on_the_results": {"notes": ["Aligned by the mean electrostatic potential, HSE06's valence-band top lies 0.37 eV below r²SCAN's, and its conduction-band bottom 0.24 eV above r²SCAN's, whose gap is 0.76 eV with the supercell's settings. These values leave out spin–orbit coupling, which hardly changes the ground state's gap. Unless it is said below, a deep level stays put while those edges move, so its depth changes by that edge's shift.", "The level (+4/+2) takes more than one electron at once (negative U), and there the charge +3 lies 0.15 eV higher. The level (+2/0) takes more than one electron at once (negative U), and there the charge +1 lies 0.23 eV higher. The level (0/−2) takes more than one electron at once (negative U), and there the charge −1 lies 0.49 eV higher.", "At a charge of −2, its 4 nearest S (at first 2.34 Å away) move about 0.1 Å inwards. At a charge of 0, its 4 nearest S (at first 2.34 Å away) move by 0.1 to 0.5 Å inwards, and two S have formed a bond of 2.09 Å. At a charge of +2, one S atom nearby moves 2.2 Å, into the empty site, and then has 2 S at 2.08 Å. At a charge of +4, one S atom nearby moves 2.1 Å, into the empty site, and then has 2 S at 1.98 to 2.11 Å, while one other S atom moves 1.9 Å towards the site, and 4 atoms have between them formed 3 S–S bonds of 1.98 to 2.11 Å.", "These energies put the crystal 24 meV per atom above its competing phases of other formulas, which is within the functional's error, so it is taken as level with them, which narrows the chemical potentials' range or fixes them.", "At a charge of +1 the defect can capture a hole from the valence-band top, which frees 0.78 eV. The atoms then rearrange, by 17.7 amu^½ Å in mass-weighted distance, and give 1.05 eV to phonons, which is more than that, so it gives off no light. An atom moves by 1.5 Å or more, so that distance is too long if a like site lies nearer. By the forces that set off that motion, the phonons' mean energy is 3 meV, and so the Huang–Rhys factor is 312. The two states' parabolas cross 0.02 eV up, which is the classical barrier to capture without light. Any error in HSE06's gap passes into these energies. This capture is at the level (+2/+1), 0.78 eV above the valence-band top and 0.59 eV below the conduction-band bottom. That isn't among the levels above, since the state at a charge of +1 misses being stable by 0.23 eV where it comes nearest. In that state, with one unpaired electron and 79% of the atoms' spin on two S, one S atom nearby moves 1.0 Å, and then has 1 S at 1.98 Å, while one other S atom moves 1.0 Å. One pair of parabolas doesn't describe so long a move, so the phonons' energy, the Huang–Rhys factor and the barrier can't be trusted. In our tests in GaN, this method's emission peaks were 0.15 to 0.9 eV too low.", "At a charge of 0 or above, the vacancy's holes can bond the anions around it in many ways. So further starting structures brought those anions together, or moved one towards the empty site. The most promising new structures, if any, were also relaxed in r²SCAN, and count where it finds them clearly lower. A still lower one isn't ruled out. That near the valence-band top, and at so high a charge, (+4/+2) may not lie in the gap at all, given the error of the correction for the cell's size.", "The level (+4/+2) lies inside r²SCAN's own valence band, and would leave the gap if it moved with that edge to HSE06's. Only the nearest neighbours are listed, so longer bonds may be left out.", "The remaining notes are on the crystal's structure and ground state.", "Without spin–orbit coupling, a narrow gap in r²SCAN of a compound of Sb, Te, Hg or Tl can be too wide as well as too narrow."], "on_the_method": {"known_error": "This sort of defect wasn't checked systematically, but donors' levels deeper than 0.1 eV were 0.4 eV from measured ones on average, and anion vacancies' 0.6 eV; formation energies were 0.5 eV off for Schottky and Frenkel pairs, nearly all in halides, and a like calculation of neutral oxygen vacancies was 0.8 eV off."}}, "run_times": {"this_property": ["Our DFT code, HSE06 single point (8 atoms, 75 k-points): 32 s on 16 vCPUs (AMD EPYC).", "Our DFT code, r²SCAN single point with band energies (8 atoms, 5×5×5 k-mesh, bands at 4 k-points): 8 s on 4 vCPUs (AMD EPYC).", "Our DFT code, r²SCAN DFPT Γ-point phonons, permittivity and Born charges with their ground state (8 atoms, 200 k-points, further k-points of its own for the field's response): 52 s on 16 vCPUs (AMD EPYC).", "pydefect, finite-size charge corrections, 35 runs: 2 to 3 s each on 4 vCPUs (AMD EPYC), summing to 93 s.", "Its runs, timed or not, include those on the perfect crystal, and any on an element, but not those behind its hull of competing phases."]}}